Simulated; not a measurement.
{"formula": "MgTi2(PO4)3", "space_group": "R-3c", "property": "surface energy and band edges", "of": {"face": "(1 1 -2 6)", "terminations": ["O (out of 4 O), with 2 O at 0.27 Å, O (out of P2O) at 0.40 Å, 2 Ti at 0.58 Å, PO3 at 0.73 Å, half a plane of Mg at 0.94 Å, 2 P (out of P2O) at 1.48 Å, 3 O (out of 4 O) at 1.79 Å and O at 2.01 Å beneath it as cut", "O (out of 4 O), with 2 O at 0.27 Å, O (out of P2O) at 0.40 Å, 2 Ti at 0.58 Å, PO3 at 0.73 Å, half a plane of Mg at 0.94 Å, 2 P (out of P2O) at 1.48 Å, 3 O (out of 4 O) at 1.79 Å and O at 2.01 Å beneath it as cut"]}, "method": {"name": "r²SCAN on a slab, with HSE06 for the band edges that are marked so", "program": "dft", "known_error": "Magnets with a gap are untested, and on ten faces of other crystals ionisation energies were on average 0.8 eV too low in r²SCAN and 0.4 eV off in HSE06, and up to 1.7 and 1.1 too low."}, "notes": ["The slab was started in the crystal's magnetic order, and no other was tried at the face.", "The band edges given are the crystal's own.", "The surface stress is rough: in our test on one face of a metal, it went from 0.8 to 1.9 N/m with the mesh and the thickness.", "The moments are sizes, for each element's outermost atoms, however deep those lie. Each is within a sphere whose radius is about 0.4 of its atom's shortest bond, so a change in that bond at the face changes the value by that alone.", "The cut isn't flat, but goes round some atoms.", "The cut breaks 7.3 Ti–O (2.07 Å) and 6.1 Mg–O (2.15 Å) bonds per nm², for the two new faces together.", "The slab's two sides end in the same planes, but their atoms may lie differently, so its energy and stress are their means, and any pair of numbers has one for each.", "The slab's atoms weren't shaken in DFT, so any distortion that orders the orbitals at the face may have been missed. In our tests with a U on six faces whose ions have a choice of orbitals, shaking lowered two surface energies, by 12 and 23%.", "The slab is bare and stoichiometric. A learned potential (PET-OMat) chose its cut and starting positions, from which r²SCAN relaxed it, with its middle held. A reconstruction may have been missed.", "The remaining notes are on the crystal's structure and ground state.", "r²SCAN can choose the wrong magnetic order, or give one to a crystal that really has none."], "caution": "Some of these results are doubtful; see the notes after them.", "values": {"mean_surface_energy_J_per_m2": 0.79, "ionisation_energy_eV": [4.9, 5.1], "electron_affinity_eV": [4.65, 4.86], "ionisation_energy_hse06_eV": [5.36, 6.27], "electron_affinity_hse06_eV": [4.88, 5.8], "work_function_eV": [4.81, 5.02], "mean_tensile_surface_stress_averaged_over_directions_N_per_m": 0.7, "outer_atoms_move_out_from_slab_middle_A": [{"O": -0.12}, {"O": -0.12}], "moment_within_spheres_of_topmost_atoms_μB": [{"Ti": 0.62}, {"Ti": 0.57}], "their_moment_within_spheres_in_the_crystal_μB": [{"Ti": 0.36}, {"Ti": 0.36}]}, "structure": {"cell": {"a": 8.594, "c": 20.466}, "sites": [["Mg", "6b", 0, 0, 0], ["Ti", "12c", 0, 0, 0.1441], ["P", "18e", 0.2962, 0, 0.25], ["O", "36f", 0.0085, 0.198, 0.3109], ["O", "36f", 0.0169, 0.183, 0.9252]], "relaxed_in": "r²SCAN", "starting_structure": "a calculated one from the Materials Project", "slab": {"atoms": 216, "thickness_A": 16.0, "surface_cell": {"a": 12.04, "b": 14.79, "gamma": 66.5}}}, "ground_state": {"method": "r²SCAN", "program": "dft", "energy_above_hull_meV_per_atom": 9, "magnetic_order": "ferromagnetic", "kind_of_order_is_decided_in_this_method": false}, "notes_on_the_results": {"notes": ["Relaxing moves Mg atoms by up to 1.5 Å, so the values are of a face that has rearranged, and may no longer end as it was cut.", "The slab has next to no gap. That may be because its faces have states of their own or charge passes between them, but also because its d or f electrons have filled other orbitals than in the crystal, so all its values are doubtful.", "HSE06 was run on a mesh that is coarse for a slab with no gap, so its band edges are less sure.", "HSE06 changes the step in potential across the face by 0.6 eV, far more than usual, so its band edges are less sure.", "In r²SCAN+U (U = 1.4 eV on Ti) the crystal has a gap of 0.25 eV. Here it's relaxed and cut without the U, which our slabs keep only for closed shells, or for magnets with a clear gap. The slab's d or f electrons may still have settled in other orbitals than the crystal's, which isn't checked directly.", "Another cut of this face gives 0.81 J/m².", "The remaining notes are on the crystal's structure and ground state.", "The magnetic order is undecided, since the lowest states are too close to rank with confidence.", "The gap depends on the order: in r²SCAN and on the same k-points, another state, with opposed spins and no net moment, has a gap that is 0.05 eV wider.", "Without a U, the gap in r²SCAN of a compound with moments on an open d shell can be several times too narrow."]}, "run_times": {"this_property": ["The learned potential PET-OMat, first guess at the structure, which DFT may not use (36 atoms): 11 s on 4 vCPUs (AMD EPYC).", "The learned potential PET-OMat, screening and relaxations of candidate slabs, 5 runs: from 10 s (at most 96 atoms) to 16 min (at most 200 atoms, 11 faces) on 16 vCPUs, summing to 27 min.", "r²SCAN relaxation in a fixed cell, 10 runs (spin-polarised, cell with vacuum): from 1.8 min (108 atoms, 6 k-points, 7 steps) to 29 min (144 atoms, 9 k-points, 5 steps) on 16 vCPUs, summing to 91 min.", "r²SCAN relaxation in a fixed cell (216 atoms, 9 k-points, spin-polarised, cell with vacuum, 8 steps): 22 min on 32 vCPUs (Intel Xeon).", "r²SCAN single point, 17 runs: from 11 s (72 atoms, 4 k-points, cell with vacuum) to 22 min (216 atoms, 20 k-points, spin-polarised, cell with vacuum) on 16 vCPUs, summing to 99 min.", "r²SCAN single point, 2 runs (216 atoms, 20 k-points, spin-polarised, cell with vacuum): 24 to 41 min each on 32 vCPUs (Intel Xeon).", "r²SCAN single point with band energies, 4 runs (spin-polarised): from 10 s (36 atoms, 50 k-points, bands at 1 k-point) to 31 min (216 atoms, 20 k-points, bands at 14 k-points, cell with vacuum) on 16 vCPUs, summing to 48 min.", "r²SCAN single point with band energies (36 atoms, 16 k-points, bands at 1 k-point, spin-polarised): 23 s on 4 vCPUs (Intel Xeon).", "r²SCAN single point with band energies (216 atoms, 20 k-points, bands at 14 k-points, spin-polarised, cell with vacuum): 46 min on 32 vCPUs (Intel Xeon).", "HSE06 single point with band energies, 3 runs (36 atoms, 16 k-points, spin-polarised): from 65 s to 1.8 min (both of those: bands at 3 k-points) on 16 vCPUs, summing to 4.2 min.", "PBEsol+U single point, 2 runs (36 atoms, 9 k-points, spin-polarised): 21 to 30 s each on 4 vCPUs (Intel Xeon).", "PBEsol+U search for the lowest filling of the orbitals (36 atoms, 9 k-points, spin-polarised, light settings): 4.3 min on 4 vCPUs (Intel Xeon).", "HSE06 single point, 2 runs (4 k-points, cell with vacuum): 2.8 min (72 atoms) and 17 min (108 atoms, spin-polarised) on 16 vCPUs (Intel Xeon).", "HSE06 single point, 2 runs (144 atoms, 4 k-points, spin-polarised, cell with vacuum): 21 to 26 min each on 32 vCPUs (Intel Xeon).", "Together these used 174 vCPU-hours.", "These runs were for 4 cuts of its faces together."]}}